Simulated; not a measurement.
{"material": "amorphous SiO₂/largely crystalline HfO₂ with an oxide layer of 50% B and 50% Ba, at 10.9×10¹⁴ cations/cm²", "family": "thinner and thicker dipole layers between amorphous silica and largely crystalline hafnia", "design": {"dopant": "B", "codopant": "Ba", "share": 50, "cations": 12}, "added_cations_1e14_per_cm2": {"B": 5.44, "Ba": 5.44}, "method": "Learned potentials made this structure. NEP89 quenched the two films, and PET-MAD relaxed them, and then, with every mass set to 25 u, melted the middle of the stack at 5000 K, held it at 3200 K for 4.5 ps, cooled it to 1400 K in 9 ps and then to 100 K, and relaxed it. r²SCAN at 500 eV (PAW, Γ point, dipole correction) then relaxed it for up to 12 steps, towards 0.12 eV/Å. Atoms tagged 0 stayed where the potentials put them, and those tagged 2 moved as one body. The undoped stacks' and crystalline oxides' values were calculated beforehand in the DFT code, with the same PAW files. A threshold shift is the vacuum step of a blank, which is the same stack with a layer of HfO₂, less this stack's. The blank's layer has as many cations as this one. What HSE06 adds to the blank is taken from a blank with eight. No cell was tested for whether bonds still join the silica to the hafnia.", "check_against_measurements": "At this dose the method failed its check. With La, Al and Y, mean shifts from the blank were 0.37 V off, where predicting no shift gives 0.29, though the three came out in the measured order. From the stack with no layer, which wasn't the check's zero, they were 0.20 V off. The measured values were interpolated or scaled from other doses, and the other elements and quantities are unchecked at this one. No measured shift was compared for B. No measured shift was compared for Ba.", "limits": "There is no silicon channel, gate metal or fixed charge, and the layer was put at the interface by hand. The potentials have no explicit long-range electrostatics. PET-MAD's energies favour large dipoles more than r²SCAN's do, so it probably exaggerates differences between layers. The slab's free faces can set its gap. The melt's height is fixed by an assumed volume for each oxide, which the added thickness mostly repeats.", "note": "This is one small glass. Its step scatters from glass to glass by 0.6 to 1.2 V, depending on the layer, so only the mean of many is a prediction. A state's shares are as the DFT code divides it among the atoms, and another division would give other shares.", "zero_of_the_shifts": "The blank only adds HfO₂ to HfO₂, which should shift nothing, yet its vacuum step lies 0.41 ± 0.05 V from that of the stack with no layer, for an unknown cause. So the zero of these shifts is unsure by about that much, and those from the blank were mostly more negative than the measured ones.", "threshold_shift_of_all_cells_V": {"mean": -1.171, "standard_error": 0.091, "cells": 126, "mean_from_the_stack_with_no_layer": -0.758}, "r2SCAN": {"vacuum_step_hafnia_less_silica_eV": -0.446, "slab_gap_eV": 4.4, "highest_filled_state_shares": {"Si": 0.0, "O": 0.92, "Hf": 0.04, "Ba": 0.03, "B": 0.01}, "lowest_empty_state_shares": {"Si": 0.01, "O": 0.43, "Hf": 0.54, "Ba": 0.01, "B": 0.01}, "threshold_shift_V": -0.817, "largest_force_left_eV_per_angstrom": 0.309, "dopants": {"B": {"effective_coordination_number": 2.79, "oxygen_bond_angstrom": 1.352, "share_of_its_oxygens_on_Si": 0.24, "share_of_its_oxygens_on_Hf": 0.53}, "Ba": {"effective_coordination_number": 5.63, "oxygen_bond_angstrom": 2.713, "share_of_its_oxygens_on_Si": 0.27, "share_of_its_oxygens_on_Hf": 0.58}}, "Si_O_Si_bridges": 45, "oxygens_on_one_Si": 6, "O_O_bonds": 0}, "structure_from_the_learned_potentials": {"cell_angstrom": [10.5, 10.5, 31.0], "elements": "Si Si O O Si O Si O Si Si O O O O O O Si O O Si O O Si O O O O O Si O O O O Si O O Si Si O O Si O Si Si O O Si Si O O O O O O Si O O O O O O O Si O O Si O Si Si O O Si O O O Hf Hf O Hf Hf O Hf Hf O O O O O O Hf O O O O O O O O O Hf Hf O O O Hf Hf O O O Hf O O O O Hf O Hf O O Hf Hf O Hf Hf Hf Hf O O O O O Hf O Hf O O O O O Hf O O O Hf Ba B B O Ba O O O Ba O B O O O O B Ba Ba O O O Ba O O B B O", "tags": "101011110001111000100001101100000001100111100011101010011100011000010001112212221112122122111221222121121112122221211122121121211122221121211122111111111111111111111111111", "positions_angstrom": [[0.861, 4.137, 12.135], [3.743, 7.962, 6.432], [0.759, 8.503, 12.233], [6.683, 7.696, 8.326], [10.351, 7.088, 12.18], [1.238, 7.928, 9.674], [6.071, 9.516, 12.362], [2.719, 5.642, 9.526], [7.82, 4.75, 7.485], [2.595, 2.684, 7.761], [5.491, 1.182, 6.598], [2.596, 0.966, 13.163], [0.326, 4.598, 16.602], [5.005, 0.041, 13.117], [5.999, 9.871, 10.748], [7.615, 5.301, 9.003], [2.109, 6.927, 8.741], [10.08, 1.79, 8.597], [6.21, 6.574, 10.784], [6.416, 6.373, 9.211], [4.412, 10.348, 8.56], [3.906, 3.559, 8.08], [4.159, 0.345, 7.024], [7.481, 9.526, 13.033], [5.335, 8.025, 12.676], [9.396, 4.462, 7.321], [4.627, 2.729, 12.914], [4.185, 1.155, 10.892], [6.806, 7.455, 6.715], [1.114, 6.364, 7.609], [6.284, 1.548, 9.094], [2.072, 2.208, 9.197], [2.573, 7.153, 5.579], [4.028, 4.717, 9.201], [5.128, 5.672, 8.548], [0.346, 3.313, 10.807], [10.116, 8.204, 9.803], [6.64, 1.864, 7.529], [7.368, 5.939, 6.459], [2.463, 3.946, 12.336], [1.328, 0.662, 14.184], [0.759, 5.763, 12.118], [0.219, 10.039, 11.734], [9.496, 8.738, 6.787], [3.752, 9.564, 6.132], [1.523, 3.654, 7.088], [4.069, 1.225, 12.521], [0.637, 1.989, 9.868], [4.481, 4.077, 10.611], [0.493, 5.216, 5.392], [9.431, 7.143, 13.492], [6.892, 3.44, 7.252], [8.995, 2.625, 15.027], [9.544, 8.254, 8.348], [1.056, 6.641, 6.017], [9.519, 7.057, 10.779], [9.676, 9.575, 10.577], [0.929, 0.723, 10.86], [3.296, 7.754, 7.996], [2.926, 1.389, 6.87], [8.011, 1.134, 7.132], [0.024, 0.242, 13.189], [4.059, 4.076, 12.17], [10.473, 7.84, 5.834], [5.292, 7.533, 6.099], [9.605, 1.288, 7.103], [10.063, 10.273, 6.722], [5.24, 0.485, 9.82], [0.107, 3.94, 6.384], [7.954, 8.522, 6.245], [10.096, 2.412, 5.995], [5.922, 6.535, 12.36], [0.477, 0.62, 19.863], [5.204, 2.443, 19.711], [1.948, 4.06, 23.791], [8.667, 0.559, 25.173], [4.05, 2.827, 18.076], [4.666, 7.565, 23.598], [3.42, 0.561, 25.183], [6.081, 2.311, 24.073], [3.587, 5.67, 21.65], [7.839, 9.604, 19.057], [1.91, 1.973, 20.385], [9.918, 4.063, 23.587], [0.356, 2.226, 21.922], [9.917, 0.562, 23.591], [4.716, 2.314, 25.549], [5.101, 7.1, 19.422], [4.666, 0.565, 23.595], [0.834, 5.811, 24.073], [9.114, 3.513, 19.913], [5.496, 9.338, 21.864], [8.653, 9.124, 20.98], [9.915, 7.562, 23.588], [1.947, 7.563, 23.793], [3.414, 2.488, 21.654], [9.965, 2.314, 25.547], [7.525, 9.312, 25.597], [7.524, 5.807, 25.602], [4.86, 0.717, 21.225], [6.081, 9.311, 24.075], [6.704, 4.511, 20.428], [7.441, 2.836, 17.761], [2.274, 2.312, 25.608], [9.851, 7.58, 21.472], [7.305, 2.674, 19.642], [3.8, 4.505, 19.406], [2.275, 9.312, 25.608], [8.272, 0.926, 20.066], [3.419, 7.561, 25.185], [7.196, 0.561, 23.781], [4.666, 4.069, 23.598], [1.946, 0.561, 23.795], [0.489, 9.253, 21.976], [0.834, 2.311, 24.076], [6.066, 2.308, 21.961], [4.172, 6.062, 17.651], [2.823, 7.885, 20.684], [9.966, 9.308, 25.547], [8.67, 7.558, 25.174], [10.131, 4.149, 21.44], [7.523, 2.309, 25.596], [9.806, 0.32, 21.405], [4.559, 7.538, 21.434], [0.833, 9.31, 24.076], [2.086, 5.961, 20.223], [7.197, 4.061, 23.783], [2.313, 6.438, 18.308], [6.35, 5.989, 17.792], [3.152, 0.351, 20.34], [7.193, 7.559, 23.789], [3.419, 4.061, 25.184], [9.965, 5.809, 25.544], [8.669, 4.059, 25.172], [0.648, 5.886, 21.982], [5.785, 10.43, 19.373], [4.716, 5.812, 25.559], [6.775, 10.2, 17.319], [2.273, 5.812, 25.604], [4.691, 3.978, 21.279], [9.322, 9.341, 17.837], [6.152, 6.056, 21.955], [4.718, 9.314, 25.554], [6.079, 5.809, 24.08], [9.322, 6.568, 17.714], [1.199, 5.174, 15.887], [5.7, 0.235, 17.991], [8.08, 6.78, 15.371], [2.105, 9.203, 18.544], [4.372, 4.234, 16.708], [4.734, 1.011, 17.447], [4.768, 5.428, 12.794], [8.476, 9.868, 15.251], [0.781, 2.034, 14.878], [6.332, 6.888, 18.804], [10.422, 3.654, 13.36], [2.205, 2.254, 18.395], [7.237, 6.166, 13.227], [0.251, 7.099, 19.813], [7.2, 5.478, 21.254], [3.106, 8.055, 14.406], [10.135, 2.2, 17.558], [7.417, 7.607, 19.199], [4.106, 7.606, 16.539], [8.526, 5.785, 21.436], [6.842, 4.19, 15.653], [1.984, 5.818, 15.163], [1.587, 10.019, 15.24], [10.158, 2.781, 14.408], [8.235, 6.722, 14.062], [1.249, 4.041, 20.277]]}, "structure_after_r2SCAN": {"cell_angstrom": [10.5, 10.5, 31.0], "elements": "Si Si O O Si O Si O Si Si O O O O O O Si O O Si O O Si O O O O O Si O O O O Si O O Si Si O O Si O Si Si O O Si Si O O O O O O Si O O O O O O O Si O O Si O Si Si O O Si O O O Hf Hf O Hf Hf O Hf Hf O O O O O O Hf O O O O O O O O O Hf Hf O O O Hf Hf O O O Hf O O O O Hf O Hf O O Hf Hf O Hf Hf Hf Hf O O O O O Hf O Hf O O O O O Hf O O O Hf Ba B B O Ba O O O Ba O B O O O O B Ba Ba O O O Ba O O B B O", "tags": "101011110001111000100001101100000001100111100011101010011100011000010001112212221112122122111221222121121112122221211122121121211122221121211122111111111111111111111111111", "positions_angstrom": [[0.879, 4.181, 12.042], [3.743, 7.962, 6.432], [0.755, 8.504, 12.196], [6.683, 7.696, 8.326], [10.371, 7.069, 12.12], [1.246, 7.945, 9.659], [6.134, 9.515, 12.287], [2.717, 5.638, 9.516], [7.82, 4.75, 7.485], [2.595, 2.684, 7.761], [5.491, 1.182, 6.598], [2.691, 0.912, 13.151], [-0.056, 4.931, 16.101], [5.192, 0.135, 13.079], [6.028, 9.87, 10.683], [7.615, 5.301, 9.003], [2.109, 6.927, 8.741], [10.08, 1.79, 8.597], [6.238, 6.57, 10.786], [6.416, 6.373, 9.211], [4.412, 10.348, 8.56], [3.906, 3.559, 8.08], [4.159, 0.345, 7.024], [7.573, 9.39, 12.878], [5.266, 8.098, 12.559], [9.396, 4.462, 7.321], [4.646, 2.77, 12.908], [4.212, 1.163, 10.887], [6.806, 7.455, 6.715], [1.114, 6.364, 7.609], [6.284, 1.548, 9.094], [2.072, 2.208, 9.197], [2.573, 7.153, 5.579], [4.028, 4.717, 9.201], [5.128, 5.672, 8.548], [0.345, 3.338, 10.739], [10.121, 8.232, 9.799], [6.64, 1.864, 7.529], [7.368, 5.939, 6.459], [2.467, 3.939, 12.298], [1.393, 0.751, 14.182], [0.828, 5.795, 11.938], [0.227, 10.048, 11.739], [9.496, 8.738, 6.787], [3.752, 9.564, 6.132], [1.523, 3.654, 7.088], [4.152, 1.249, 12.517], [0.638, 1.99, 9.86], [4.49, 4.077, 10.6], [0.493, 5.216, 5.392], [9.482, 7.006, 13.427], [6.892, 3.44, 7.252], [8.98, 2.559, 14.794], [9.544, 8.254, 8.348], [1.056, 6.641, 6.017], [9.502, 7.083, 10.745], [9.685, 9.603, 10.571], [0.926, 0.744, 10.87], [3.296, 7.754, 7.996], [2.926, 1.389, 6.87], [8.011, 1.134, 7.132], [0.106, 0.233, 13.21], [4.064, 4.102, 12.16], [10.473, 7.84, 5.834], [5.292, 7.533, 6.099], [9.605, 1.288, 7.103], [10.063, 10.273, 6.722], [5.246, 0.488, 9.81], [0.107, 3.94, 6.384], [7.954, 8.522, 6.245], [10.096, 2.412, 5.995], [5.895, 6.609, 12.355], [0.621, 1.358, 19.648], [5.341, 3.188, 19.465], [2.119, 4.835, 23.514], [8.839, 1.334, 24.896], [4.143, 3.436, 17.853], [4.837, 8.339, 23.321], [3.592, 1.336, 24.906], [6.253, 3.085, 23.796], [3.765, 6.43, 21.344], [7.927, 10.335, 18.889], [2.028, 2.74, 20.128], [10.09, 4.838, 23.31], [0.492, 3.002, 21.646], [10.089, 1.336, 23.314], [4.888, 3.089, 25.272], [5.277, 7.875, 19.138], [4.838, 1.339, 23.318], [1.006, 6.586, 23.796], [9.244, 4.311, 19.622], [5.639, 10.102, 21.601], [8.822, 9.842, 20.74], [10.087, 8.337, 23.311], [2.118, 8.338, 23.516], [3.541, 3.238, 21.416], [10.136, 3.088, 25.27], [7.696, 10.087, 25.32], [7.696, 6.582, 25.325], [4.966, 1.482, 20.998], [6.253, 10.086, 23.798], [6.856, 5.239, 20.24], [7.594, 3.35, 17.575], [2.446, 3.086, 25.331], [10.078, 8.326, 21.186], [7.443, 3.389, 19.47], [3.906, 5.19, 19.141], [2.447, 10.086, 25.33], [8.411, 1.672, 19.929], [3.591, 8.336, 24.908], [7.368, 1.336, 23.504], [4.838, 4.843, 23.32], [2.118, 1.336, 23.518], [0.672, 10.002, 21.692], [1.005, 3.085, 23.8], [6.23, 3.055, 21.684], [4.458, 6.629, 17.366], [2.977, 8.632, 20.398], [10.137, 10.082, 25.27], [8.842, 8.332, 24.897], [10.287, 4.927, 21.159], [7.695, 3.083, 25.319], [9.95, 1.059, 21.186], [4.715, 8.308, 21.151], [1.004, 10.085, 23.799], [2.301, 6.7, 19.879], [7.368, 4.836, 23.506], [2.623, 7.238, 17.976], [6.575, 6.549, 17.717], [3.302, 1.14, 20.023], [7.365, 8.334, 23.512], [3.591, 4.836, 24.907], [10.137, 6.583, 25.267], [8.841, 4.833, 24.895], [0.834, 6.653, 21.693], [5.96, 11.225, 19.198], [4.888, 6.586, 25.282], [6.702, 10.624, 17.141], [2.445, 6.586, 25.327], [4.821, 4.713, 21.023], [9.396, 10.387, 17.649], [6.344, 6.88, 21.681], [4.89, 10.088, 25.276], [6.251, 6.583, 23.803], [9.311, 6.76, 17.682], [0.861, 5.47, 15.408], [5.753, 0.839, 17.803], [8.119, 7.283, 15.302], [2.038, 9.93, 18.316], [4.597, 4.766, 16.484], [4.795, 1.612, 17.24], [4.767, 5.467, 12.759], [8.296, 10.209, 15.158], [0.839, 2.188, 14.712], [6.52, 7.584, 18.599], [10.379, 3.758, 13.235], [2.263, 2.985, 18.131], [7.184, 6.347, 13.288], [0.417, 7.818, 19.472], [7.368, 6.245, 21.007], [3.027, 8.245, 14.192], [10.165, 2.504, 17.368], [7.616, 8.316, 18.935], [4.588, 7.748, 15.872], [8.702, 6.548, 21.15], [6.993, 4.482, 15.424], [1.755, 6.046, 14.76], [1.69, 10.224, 15.341], [10.15, 2.823, 14.233], [8.235, 6.991, 14.025], [1.379, 4.817, 19.981]]}, "run_times": ["melt and quench of 2 cells with the learned potential PET-MAD, 64 runs (171 atoms): 2,115 to 7,243 s each on 4 vCPUs (AMD EPYC, Intel Xeon).", "r²SCAN relaxation, 126 runs (171 atoms): 145 to 894 s each on 16 vCPUs (AMD EPYC, Intel Xeon).", "HSE06 single point, 4 runs (171 atoms): 556 to 896 s each on 16 vCPUs (AMD EPYC, Intel Xeon)."]}